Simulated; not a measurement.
{"formula": "CsCdPO4", "space_group": "P2_1", "property": "elastic stiffness", "method": {"name": "r²SCAN, from the stresses under strains of about 1% with the atoms relaxed, at 0 K", "program": "dft", "known_error": "In our tests of r²SCAN on semiconductors and insulators without moments, the bulk modulus was typically 6% from the measured one (167 crystals), and the shear modulus 4%, mostly too high (57)."}, "notes": ["The constants are the independent ones, in Voigt's notation, with x along a and y in the plane of a and b.", "The first three moduli are a polycrystal's, as Hill's means of Reuss's and Voigt's bounds, and they give the sound speeds and the Debye temperature. The hydrostatic bulk modulus is a single crystal's, in the limit of zero pressure. The minimum conductivity is Cahill's estimate of what vibrations alone would carry in the same solid fully disordered, at high temperature, and isn't the crystal's.", "An elastically stable crystal can still have unstable vibrations.", "The remaining notes are on the crystal's structure and ground state.", "The gap in r²SCAN is typically 20 to 30% too narrow, by our tests."], "structure": {"cell": {"a": 9.136, "b": 5.669, "c": 9.546, "beta": 90.18}, "sites": [["Cs", "2a", 0.1807, 0, 0.4847], ["Cs", "2a", 0.3219, 0.9569, 0.9844], ["Cd", "2a", 0.0949, 0.4502, 0.1628], ["Cd", "2a", 0.4272, 0.5101, 0.6584], ["P", "2a", 0.1019, 0.4498, 0.8109], ["P", "2a", 0.4159, 0.4709, 0.3068], ["O", "2a", 0.0486, 0.0736, 0.1833], ["O", "2a", 0.079, 0.1863, 0.774], ["O", "2a", 0.1826, 0.4722, 0.9528], ["O", "2a", 0.1954, 0.5659, 0.6951], ["O", "2a", 0.2512, 0.5163, 0.3322], ["O", "2a", 0.4375, 0.2558, 0.2095], ["O", "2a", 0.4887, 0.6892, 0.2418], ["O", "2a", 0.4911, 0.3994, 0.4472]], "relaxed_in": "r²SCAN", "starting_structure": "a measured one from the Crystallography Open Database"}, "values": {"bulk_modulus_GPa": 31.1, "shear_modulus_GPa": 13.7, "young_modulus_GPa": 35.7, "poisson_ratio": 0.31, "elastically_stable": true, "elastic_constants_GPa": {"C11": 30.0, "C12": 21.5, "C13": 26.4, "C22": 69.4, "C23": 26.8, "C33": 62.7, "C44": 14.7, "C55": 13.0, "C66": 18.3, "C15": -4.7, "C25": 3.3, "C35": -6.0, "C46": 2.3}, "density_g_per_cm3": 4.57, "hydrostatic_bulk_modulus_GPa": 27.5, "bulk_modulus_bounds_GPa": [27.5, 34.6], "shear_modulus_bounds_GPa": [12.3, 15.0], "universal_anisotropy_index": 1.4, "bulk_over_shear_modulus": 2.27, "young_moduli_along_x_y_z_GPa": [16.2, 48.3, 37.6], "linear_compressibilities_along_x_y_z_per_TPa": [30.1, 3.42, 2.89], "longitudinal_sound_speed_km_per_s": 3.28, "transverse_sound_speed_km_per_s": 1.73, "mean_sound_speed_km_per_s": 1.93, "debye_temperature_K": 221, "minimum_lattice_thermal_conductivity_W_per_m_K": 0.55}, "ground_state": {"method": "r²SCAN", "program": "dft", "energy_above_hull_meV_per_atom": 0, "magnetic_order": "none"}, "run_times": {"this_property": ["r²SCAN relaxation in a fixed cell for the elastic constants, 9 runs (28 atoms, 48 k-points): from 31 s (3 steps) to 2.0 min (7 steps) on 16 vCPUs (Intel Xeon), summing to 13 min."]}}